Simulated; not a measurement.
{"formula": "KCu3Se2", "space_group": "C2/m", "property": "relaxed structure and formation energy", "method": {"name": "r²SCAN", "program": "dft", "known_error": "On compounds other than oxides and halides in our tests, it missed measured formation enthalpies by 0.06 eV per atom and volumes by 1.6% on average. Its competing phases and elements may have used any of our builds. Put on one zero, their energies agreed within 0.13 meV per atom in nine of ten, but about one magnetic run in fifty ended in another state."}, "notes": ["A learned potential took the relaxation's first steps, and DFT finished it. No distortion of lower symmetry was looked for, except any that an order of spins or orbitals brings, so the crystal may be unstable against one.", "The hull is built from a list of measured and predicted phases of these elements, in the same method. Most of those were relaxed by a learned potential and then loosely by DFT, which in a few left the potential's cell as it was.", "In our tests the cohesive energies of 22 transition metals missed by 0.4 eV per atom on average, and a compound carries its elements' errors in proportion.", "A label such as Cu1 counts that element's sites, in the structure's order.", "The formation energy is relative to bcc K, fcc Cu and trigonal Se.", "r²SCAN puts Cu's and Ag's filled d levels too high, so such a compound's gap is typically 0.6 to 1.1 eV too narrow, and can close."], "caution": "Some of these results are doubtful; see the notes after them.", "structure": {"cell": {"a": 15.172, "b": 3.995, "c": 8.4, "beta": 112.23}, "sites": [["K", "4i", 0.1356, 0, 0.0477], ["Cu", "4i", 0.0603, 0, 0.4135], ["Cu", "4i", 0.3106, 0, 0.5527], ["Cu", "4i", 0.4143, 0, 0.3775], ["Se", "4i", 0.1976, 0, 0.6878], ["Se", "4i", 0.4777, 0, 0.7663]], "relaxed_in": "r²SCAN", "before_relaxation": {"source": "a calculated one from the Open Quantum Materials Database", "space_group": "C2/m", "cell": {"a": 15.318, "b": 4.033, "c": 8.356, "beta": 112.53}, "sites": [["K", "4i", 0.1363, 0, 0.0475], ["Cu", "4i", 0.0615, 0, 0.4115], ["Cu", "4i", 0.3103, 0, 0.5545], ["Cu", "4i", 0.4127, 0, 0.3737], ["Se", "4i", 0.1979, 0, 0.6919], ["Se", "4i", 0.4783, 0, 0.7693]]}}, "values": {"formation_energy_eV_per_atom": -0.517, "energy_above_hull_meV_per_atom": 23, "cohesive_energy_eV_per_atom": 3.45, "band_gap_eV": 0.39, "gap_is_direct": false, "least_direct_gap_eV": 0.41, "density_g_per_cm3": 5.46, "volume_Å3_per_atom": 19.64, "magnetic_order": "none", "dimensions_of_bonding": 3, "is_polar": false, "nearest_neighbours_Å": {"Cu–Se": 2.38, "K–Se": 3.32}, "neighbours": {"K": "7 Se at 3.32 to 3.49 Å", "Cu1": "3 Se (2 at 2.44 and 1 at 2.45 Å) and 7 Cu at 2.59 to 2.91 Å", "Cu2": "4 Se (1 at 2.39, 1 at 2.49 and 2 at 2.81 Å) and 5 Cu (1 at 2.53, 2 at 2.63 and 2 at 2.74 Å) [CuSe₄ tetrahedron, uneven bonds, angles 91 to 120°]", "Cu3": "3 Se (1 at 2.38 and 2 at 2.54 Å) and 6 Cu at 2.53 to 2.91 Å [1 more Se at 3.04 Å]", "Se1": "6 Cu at 2.39 to 2.81 Å and 3 K (2 at 3.33 and 1 at 3.49 Å)", "Se2": "4 Cu (1 at 2.38, 2 at 2.44 and 1 at 2.49 Å) and 4 K (2 at 3.32 and 2 at 3.38 Å) [SeCu₄K₄ square antiprism]"}, "shortest_distances_of_other_pairs_Å": {"K–Cu": 3.66, "K–K": 3.88}, "lowest_mixture_of_other_formulas": [{"formula": "KCu2Se2", "space_group": "I4/mmm", "share_of_atoms": 0.833, "formation_energy_eV_per_atom": -0.648, "structure_is_from": "the Materials Project"}, {"formula": "Cu", "share_of_atoms": 0.167}], "energy_above_that_mixture_meV_per_atom": 23}, "notes_on_the_results": {"notes": ["With a gap as narrow as this crystal's, r²SCAN can put the wrong valley lowest, as it does in Ge.", "Through its 3 Se, Cu1 shares edges with 2 Cu, and corners with 7 Cu (Cu–Se–Cu 62 to 110°). Through its 4 Se, Cu2 shares edges with 5 Cu, and corners with 8 Cu (Cu–Se–Cu 91 to 124°). Through its 3 Se, Cu3 shares an edge with 1 Cu, and corners with 11 Cu (Cu–Se–Cu 62 to 124°). That count leaves out K.", "Learned potentials relaxed some other structures of this formula and put them higher, and DFT didn't calculate them, so one may still be lower. The nearest is in space group P-3m1, and is estimated to lie about 10 meV per atom higher.", "The relaxed crystal is itself among the listed phases, one built by analogy.", "No moments survive from a start with parallel spins.", "The band gap is indirect, from a point near k = (0.3, 0, −0.29) to Γ. At their nearest, the two edges' k-points lie 0.22 Å⁻¹ apart. The least direct gap lies at Γ. Here k is in the reciprocal axes of the conventional cell."]}, "run_times": {"relaxation_and_ground_state": ["r²SCAN single point, 3 runs (12 atoms): from 16 s (48 k-points, spin-polarised) to 36 s (200 k-points) on 4 vCPUs (AMD EPYC), summing to 78 s.", "r²SCAN relaxation (12 atoms, 80 k-points, 4 steps): 10 s on 16 vCPUs (AMD EPYC).", "r²SCAN single point with band energies (12 atoms, 108 k-points, bands at 179 k-points): 16 s on 16 vCPUs (AMD EPYC).", "r²SCAN single point with band energies (12 atoms, 108 k-points, bands at 16 k-points): 18 s on 4 vCPUs (AMD EPYC).", "Together these used 13 vCPU-minutes."]}}